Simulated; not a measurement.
{"formula": "C6H5ClN2O2", "space_group": "P-1", "property": "Bader charges", "method": {"name": "r²SCAN+rVV10, with Bader's analysis of the density", "program": "our DFT code", "known_error": "In our tests on over 100 crystals, our DFT code's and VASP's mean charges of an element differed by 0.01 e in the median, and by about 0.3 e at most, in perchlorates, where our DFT code's match a calculation with all the electrons."}, "notes": ["Sites are numbered by element in the order of the structure's list, and are given only where an element's atoms differ by 0.05 e or more.", "A Bader charge is not an oxidation state: in a salt it's usually smaller, and in an alloy it also counts how the atoms share the space.", "Our own script averages the atoms' charges, and gives any maximum of the density on a bond between two like atoms of a non-metal or metalloid to those atoms.", "The remaining notes are on the crystal's structure and ground state.", "In a crystal of molecules, the gap in r²SCAN+rVV10 was typically 35 to 45% narrower than by G₀W₀ in our tests."], "values": {"mean_charges_e": {"C": 0.18, "H": 0.26, "O": -0.54, "N": -0.51, "Cl": -0.22}, "charges_of_unlike_sites_e": {"C1": 0.04, "C2": 0.61, "C3": 0.33, "C4": 0.03, "C5": 0.01, "C6": 0.04, "H1": 0.1, "H2": 0.5, "H3": 0.48, "H4": 0.1, "H5": 0.09, "N1": -1.29, "N2": 0.26}, "mean_basin_volumes_Å3": {"C": 9.2, "H": 4.7, "O": 15.4, "N": 11.5, "Cl": 29.8}}, "structure": {"cell": {"a": 6.953, "b": 7.076, "c": 7.625, "alpha": 84.73, "beta": 82.07, "gamma": 62.03}, "sites": [["C", "2i", 0.073, 0.1831, 0.2081], ["C", "2i", 0.0908, 0.6995, 0.1298], ["C", "2i", 0.1239, 0.2643, 0.8948], ["C", "2i", 0.1385, 0.7808, 0.8158], ["C", "2i", 0.2008, 0.2057, 0.0624], ["C", "2i", 0.2188, 0.7252, 0.9773], ["H", "2i", 0.1331, 0.1376, 0.3368], ["H", "2i", 0.0959, 0.6137, 0.3923], ["H", "2i", 0.3257, 0.6359, 0.2904], ["H", "2i", 0.3648, 0.1784, 0.0748], ["H", "2i", 0.3816, 0.7004, 0.992], ["O", "2i", 0.2008, 0.3462, 0.6032], ["O", "2i", 0.4548, 0.2434, 0.778], ["N", "2i", 0.1776, 0.6446, 0.2835], ["N", "2i", 0.2661, 0.286, 0.7518], ["Cl", "2i", 0.3067, 0.8051, 0.6351]], "relaxed_in": "r²SCAN+rVV10", "starting_structure": "a measured one from the Crystallography Open Database"}, "ground_state": {"method": "r²SCAN+rVV10", "program": "our DFT code", "energy_above_hull_meV_per_atom": 431, "magnetic_order": "none"}, "notes_on_the_results": {"notes": ["The remaining notes are on the crystal's structure and ground state.", "Its volume ends 7% smaller than in the measured structure from which it began. The calculation leaves out thermal and zero-point expansion."]}, "run_times": {"this_property": ["Our DFT code, r²SCAN+rVV10 single point with Bader charges (32 atoms, 140 k-points): 24 s on 16 vCPUs (AMD EPYC)."]}}